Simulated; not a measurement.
{"fragment": "Hacac", "formula": "C5H8O2", "abbreviations": {"Hacac": "acetylacetone (enol), C5H8O2"}, "face": "Cu(111)", "about": "Part of a network of reactions for the thermal atomic layer deposition of Cu on itself. The slab was cut from the crystal at rev-vdW-DF2's lattice (a = 3.608 Å), and is 6.2 Å thick, with its lowest 50% of atoms held. In rev-vdW-DF2's tests of this slab with Cl, CO and an adatom, a finer k-mesh than the energies' moved an energy of adsorption by up to 0.02 eV (1.4%), a wider cell (where the site was the same) by 0.03 eV (2.2%), and more held layers by 0.04 eV (3.0%), where the percentages are of those energies' mean size.", "method": "Plane-wave PAW DFT. rev-vdW-DF2 made the structures and vibrations, from starts that learned potentials proposed, and r²SCAN+rVV10, optB88-vdW and RPBE are single points on those structures. optB88-vdW is close kin to rev-vdW-DF2, so their agreement shows little, and RPBE has no dispersion, so it binds large fragments too weakly. A star marks what is adsorbed. Each fragment is alone in its cell on a clean face, where a film that grows is crowded and rough. Energies are electronic, with no zero-point energy unless they say so. The slab is Cu64, with its lowest 32 atoms held, in a cell of 0.90 nm² by 25 Å, with a dipole correction. Its k-mesh is 2×2 shifted for structures and 4×4 shifted for energies, which are extrapolated from a Gaussian smearing of 0.2 eV. Each energy had a search for lower electronic states. rev-vdW-DF2's also tested for a magnet, and the other methods have spin only where it found one. Free molecules and solids were relaxed in rev-vdW-DF2 too, in cells and meshes of their own, and each method has one cutoff for them and the slab. Atoms count as bonded within 1.22 times the sum of their covalent radii plus 0.1 Å, and hollows of different stacking aren't told apart. Wavenumbers are with the slab held still, so by the reduced mass the stretch of a bond to one of its atoms is too low, by up to about half where that atom is much the lighter.", "search": "The learned potential PET-MAD relaxed 112 starts, which were made by docking it at random sites. It then tried 96 changes to the lowest. Another learned potential relaxed 144 more starts. DFT relaxed 5 of the proposed structures.", "known_errors": ["Against 9 binding energies of H, O and small molecules on Ru, Rh and Ir, derived from measurements, the mean absolute error was 0.33 eV (29% of the mean size) in rev-vdW-DF2, 0.49 (43%) in r²SCAN+rVV10, 0.33 (29%) in optB88-vdW and 0.29 (25%) in RPBE. In rev-vdW-DF2, all of them were too strong. RPBE's error is mostly that of NH₃ and two alkanes, which it binds too weakly or not at all. In rev-vdW-DF2, 7 differences between them of over 0.2 eV (0.61 on average) were 25% off, and 100% had the right sign. So rev-vdW-DF2 missed our pass mark (0.2 eV and 25%, with differences under 50% off and 85% right in sign). Trends between faces are barely tested. No measured case had a halogen, a precursor or a large ligand, or was on Mo or a compound.", "A random 75 early fragments were searched again, about three times as hard and from another seed. In rev-vdW-DF2 that found a state over 0.1 eV lower (3% of a mean formation energy) in 6 of them, by at most 0.8 eV. The larger ones among them had had about 50 to 65 starts on PET-MAD, where later ones have 112."], "adsorption_energy_eV": {"reaction": "Hacac(g) → Hacac*", "rev-vdW-DF2": -0.58, "r²SCAN+rVV10": -0.81, "optB88-vdW": -0.73, "RPBE": 0.42, "range": "1.23 eV, 194% of their mean size (0.23 eV without RPBE)", "signs": "differ, but only by RPBE's"}, "formation_energy_eV": {"reaction": "5 CH4(g) + 2 H2O(g) → Hacac* + 8 H2(g)", "rev-vdW-DF2": 4.72, "r²SCAN+rVV10": 5.21, "optB88-vdW": 4.5, "RPBE": 6.54, "range": "2.04 eV, 39% of their mean size (0.71 eV without RPBE)", "signs": "agree"}, "desorption": {"about": "Whole, by detailed balance with an ideal gas, assuming that every collision sticks with no barrier, on 15 sites a nm². It may react sooner. The adsorbate's atoms vibrate harmonically on a rigid slab, with imaginary modes and those under 50 cm⁻¹ raised to that, which understates the entropy of what is loosely bound.", "°C": [200, 300, 400], "rev-vdW-DF2_zero_point_change_on_adsorbing_eV": -0.01, "free_energy_of_adsorption_at_10_Pa_eV": {"rev-vdW-DF2": [0.65, 0.89, 1.13], "r²SCAN+rVV10": [0.41, 0.66, 0.9], "optB88-vdW": [0.5, 0.74, 0.98]}, "log10_rate_constant_per_s": {"rev-vdW-DF2": [10.8, 11.7, 12.3], "r²SCAN+rVV10": [8.3, 9.6, 10.6], "optB88-vdW": [9.2, 10.4, 11.2], "range": [2.5, 2.1, 1.7]}, "unbound_at_this_structure_or_too_weakly_bound_for_a_rate_in": ["RPBE"]}, "in_rev-vdW-DF2": {"bonded": "no bond to the slab", "bonds_to_the_slab_Å": "none, and the nearest contact is 2.48 Å", "own_bonds_Å": {"C1–C5": 1.5, "C5–O6": 1.28, "C5–C7": 1.43, "C7–C9": 1.39, "C9–C10": 1.49, "C9–O14": 1.32}, "bader_charge_e": -0.07, "bader_charges_e": {"C1": -0.01, "C5": 0.79, "O6": -1.14, "C7": -0.05, "C9": 0.62, "C10": 0.02, "O14": -1.13}, "work_function_eV": {"clean": 5.02, "with_it": 4.04}, "largest_move_of_a_slab_atom_Å": 0.08, "wavenumbers_cm-1": "31 34 39 53 58 73 81 118 156 176 242 374 401 499 521 605 635 774 912 926 988 988 997 1010 1048 1156 1241 1282 1328 1348 1386 1403 1414 1416 1455 1527 1597 2487 2837 2894 2984 2991 3050 3055 3123", "poses_and_their_eV_above_it_on_the_structures_mesh": [["no bond to the slab", 0.0], ["O to 1 Cu", 0.39]], "structure_Å": "C1 0.00 0.00 3.38; H2 -0.21 -1.05 3.64; H3 0.58 -0.02 2.43; H4 0.63 0.47 4.14; C5 -1.28 0.74 3.14; O6 -2.25 0.14 2.58; C7 -1.39 2.12 3.51; H8 -0.54 2.63 3.96; C9 -2.58 2.80 3.33; C10 -2.79 4.23 3.65; H11 -1.92 4.67 4.14; H12 -3.69 4.36 4.27; H13 -2.98 4.78 2.70; O14 -3.64 2.18 2.82; H15 -3.31 1.21 2.63"}, "run_times": ["a search for a fragment's poses with the learned potential PET-MAD (79 atoms): 727 s on 16 vCPUs (Intel Xeon).", "relaxations with a learned potential, and not DFT (79 atoms): 42 s on one shared H100.", "rev-vdW-DF2 relaxation of a slab, 6 runs (64 to 79 atoms): 33 to 621 s each on 16 vCPUs (AMD EPYC, Intel Xeon).", "rev-vdW-DF2 single point on a slab, with a search for lower electronic states, 3 runs (64 to 79 atoms): 22 to 428 s each on 16 vCPUs (AMD EPYC).", "r²SCAN+rVV10 single point on a slab, with a search for lower electronic states, 2 runs (64 to 79 atoms): 204 to 210 s each on 16 vCPUs (AMD EPYC).", "optB88-vdW single point on a slab, with a search for lower electronic states, 2 runs (64 to 79 atoms): 66 to 73 s each on 16 vCPUs (AMD EPYC, Intel Xeon).", "RPBE single point on a slab, with a search for lower electronic states, 2 runs (64 to 79 atoms): 50 to 55 s each on 16 vCPUs (AMD EPYC).", "rev-vdW-DF2 force constants of an adsorbate by finite differences in the DFT code, 3 runs (79 atoms): 428 to 754 s each on 16 vCPUs (AMD EPYC, Intel Xeon)."]}